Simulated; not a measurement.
{"formula": "CsK2NpCl6", "space_group": "P2_1/c", "property": "Mössbauer parameters", "of": {"nucleus": "237Np"}, "method": {"name": "r²SCAN", "program": "dft", "known_error": "In our tests its isomer shifts missed 6 measured ones by 6 mm/s on average, of a range of 92."}, "notes": ["The parameters are for atoms at rest. They are calculated with harder PAW data than usual. Velocities are for the γ ray of 59.54 keV. They are calculated without the U, on the structure and in the magnetic order that r²SCAN+U gave. The coupling is eQVzz, for the ground level's tabulated quadrupole moment Q of +3886 mb (Stone, IAEA, INDC(NDS)-0833, 2021).", "The isomer shift is against NpAl₂, from the density at the nucleus by a straight line that is fitted to the measured shifts of 6 sites. So few sites, of which only one is in a metal, make the known error itself unsure. The one of Np(VI) was missed by 16 mm/s when it was left out of the fit. We haven't compared this nucleus's calculated couplings with measured ones.", "Spin–orbit coupling is left out, which can move the gradients at and beside Np. In our tests it moved some heavy elements' by next to nothing, and Bi's in Bi₂Se₃ by over half.", "The gradients are those of the magnetic state, whose order, uneven filling of the orbitals or slight distortion can give a site a gradient or an asymmetry that the structure's symmetry forbids.", "The remaining notes are on the crystal's structure and ground state.", "The ground state's moments on neptunium are the spins alone, without the orbital moments that spin–orbit coupling brings. The real moments on neptunium, and their order, may be quite different, or they may vanish.", "With spin–orbit coupling a gap in r²SCAN+U is usually too narrow, so it needn't be nearer the real one than the gap without.", "r²SCAN+U can choose the wrong magnetic order, or give one to a crystal that really has none."], "caution": "The crystal's structure or ground state is in some doubt; see the notes after the results.", "values": {"sites": {"Np": {"isomer_shift_mm_per_s": 30, "quadrupole_coupling_mm_per_s": null}}}, "structure": {"cell": {"a": 7.772, "b": 8.137, "c": 13.471, "beta": 122.86}, "sites": [["Cs", "2a", 0, 0, 0], ["K", "4e", 0.2926, 0.0872, 0.7745], ["Np", "2d", 0.5, 0, 0.5], ["Cl", "4e", 0.1325, 0.055, 0.2868], ["Cl", "4e", 0.3179, 0.6591, 0.1005], ["Cl", "4e", 0.4322, 0.1948, 0.0597]], "relaxed_in": "r²SCAN+U (U = 1 eV on Np)", "starting_structure": "a calculated one from the Alexandria database"}, "ground_state": {"method": "r²SCAN+U", "program": "dft", "energy_above_hull_meV_per_atom": 45, "magnetic_order": "ferromagnetic", "kind_of_order_is_decided_in_this_method": false}, "notes_on_the_results": {"notes": ["At Np the calculation gives a quadrupole coupling eQVzz of −33.48 mm/s, from Vzz = −17.1 at 48° to its shortest bond (to Cl) and η = 0.46, with Vzz in 10²¹ V/m².", "No quadrupole coupling is given as a value, since the f shell may be partly filled, and this calculation can't be relied on for which of its orbitals are filled.", "No hyperfine field is given, since at Np it usually comes mostly from the 5f electrons' orbital moment, which needs spin–orbit coupling.", "The remaining notes are on the crystal's structure and ground state.", "The magnetic order is undecided, since the lowest states are too close to rank with confidence. The spins lie 7.8 Å or more apart and hardly couple, so they would be paramagnetic at all but the lowest temperatures.", "The electrons with a U may settle in several states, and this is the lowest that a search found in this cell."]}, "run_times": {"this_property": ["r²SCAN single point, 2 runs (20 atoms, spin-polarised): 31 s (18 k-points) and 32 s (60 k-points) on 16 vCPUs.", "r²SCAN single point with electric field gradients (20 atoms, 60 k-points, spin-polarised, 800 eV cutoff): 2.5 min on 16 vCPUs (Intel Xeon).", "Together these used 57 vCPU-minutes."]}}